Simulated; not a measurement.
{"formula": "Zr3Zn3Ga", "space_group": "Imm2", "property": "relaxed structure and formation energy", "method": {"name": "r²SCAN", "program": "dft", "known_error": "On alloys and other crystals with few anions or none in our tests, it missed measured formation enthalpies by 0.05 eV per atom and volumes by 1.5% on average. Its competing phases and elements may have used any of our builds. Put on one zero, their energies agreed within 0.13 meV per atom in nine of ten, but about one magnetic run in fifty ended in another state."}, "notes": ["A learned potential took the relaxation's first steps, and DFT finished it. No distortion of lower symmetry was looked for, except any that an order of spins or orbitals brings, so the crystal may be unstable against one.", "The hull is built from a list of measured and predicted phases of these elements, in the same method. Most of those were relaxed by a learned potential and then loosely by DFT, which in a few left the potential's cell as it was.", "In our tests the cohesive energies of 22 transition metals missed by 0.4 eV per atom on average, and a compound carries its elements' errors in proportion.", "The states at the Fermi level are averaged over about 0.1 eV.", "A label such as Zr1 counts that element's sites, in the structure's order.", "The formation energy is relative to ω-Zr (lower in r²SCAN than its usual form), hcp Zn and α-Ga.", "Our list of phases has no other structure of this formula, so none was compared."], "caution": "Some of these results are doubtful; see the notes after them.", "values": {"formation_energy_eV_per_atom": -0.389, "energy_above_hull_meV_per_atom": 73, "cohesive_energy_eV_per_atom": 3.86, "band_gap_eV": 0.0, "states_at_fermi_level_per_eV_per_atom": 0.66, "unenhanced_sommerfeld_coefficient_mJ_per_K2_per_mol_of_atoms": 1.56, "density_g_per_cm3": 7.05, "volume_Å3_per_atom": 18.15, "magnetic_order": "antiferromagnetic", "kind_of_order_is_decided_in_this_method": true, "net_moment_μB_per_formula_unit": 0.0, "dimensions_of_bonding": 3, "is_polar": true, "nearest_neighbours_Å": {"Zn–Ga": 2.46, "Zn–Zn": 2.47, "Zr–Zn": 2.87, "Zr–Ga": 2.93}, "neighbours": {"Zr1": "5 Zn (4 at 2.87 and 1 at 2.93 Å), 2 Ga at 2.95 Å and 6 Zr (4 at 3.26 and 2 at 3.32 Å)", "Zr2": "7 Zn (4 at 2.87 and 3 at 2.92 Å) and 6 Zr (4 at 3.26 and 2 at 3.32 Å)", "Zr3": "4 Ga at 2.93 Å, 8 Zn (4 at 2.94, 2 at 3.06 and 2 at 3.09 Å) and 2 Zr at 3.32 Å", "Zn1": "2 Ga at 2.50 Å (113° apart) and 7 Zr (4 at 2.87, 1 at 2.92 and 2 at 3.09 Å)", "Zn2": "2 Zn at 2.47 Å (115° apart) and 7 Zr (4 at 2.87, 1 at 2.93 and 2 at 3.06 Å)", "Zn3": "1 Ga at 2.46 Å, 2 Zn at 2.47 Å and 6 Zr (2 at 2.92 and 4 at 2.94 Å)", "Ga": "3 Zn (1 at 2.46 and 2 at 2.50 Å) and 6 Zr (4 at 2.93 and 2 at 2.95 Å)"}, "shortest_distances_of_other_pairs_Å": {"Ga–Ga": 3.32}, "lowest_mixture_of_other_formulas": [{"formula": "ZrZn2", "space_group": "Fd-3m", "share_of_atoms": 0.643, "formation_energy_eV_per_atom": -0.374, "structure_is_from": "the Materials Project"}, {"formula": "Zr3Ga2", "space_group": "P4/mbm", "share_of_atoms": 0.357, "formation_energy_eV_per_atom": -0.619, "structure_is_from": "the Materials Project"}], "energy_above_that_mixture_meV_per_atom": 73}, "structure": {"cell": {"a": 3.324, "b": 4.172, "c": 18.323}, "sites": [["Zr", "2a", 0, 0, 0], ["Zr", "2a", 0, 0, 0.3981], ["Zr", "2b", 0, 0.5, 0.1998], ["Zn", "2a", 0, 0, 0.5576], ["Zn", "2a", 0, 0, 0.84], ["Zn", "2b", 0, 0.5, 0.7674], ["Ga", "2b", 0, 0.5, 0.6331]], "relaxed_in": "r²SCAN", "before_relaxation": {"source": "a calculated one from the Alexandria database", "space_group": "Imm2", "cell": {"a": 3.302, "b": 4.226, "c": 18.543}, "sites": [["Zr", "2a", 0, 0, 0], ["Zr", "2a", 0, 0, 0.4017], ["Zr", "2b", 0, 0.5, 0.2008], ["Zn", "2a", 0, 0, 0.5591], ["Zn", "2a", 0, 0, 0.8414], ["Zn", "2b", 0, 0.5, 0.7691], ["Ga", "2b", 0, 0.5, 0.6345]]}}, "notes_on_the_results": {"notes": ["Only some starts reach its moments, and DFT often gives such a metal moments that the real one lacks, so this one's may not be real."]}, "run_times": {"relaxation_and_ground_state": ["The learned potential PET-MAD, first guess at the structure, which DFT may not use (7 atoms): 13 s on 4 vCPUs (AMD EPYC).", "r²SCAN single point, 8 runs (7 atoms): from 13 s (400 k-points, light settings) to 79 s (480 k-points, spin-polarised, light settings) on 4 vCPUs (AMD EPYC), summing to 5.0 min.", "r²SCAN single point, 9 runs (spin-polarised): from 25 s (14 atoms, 200 k-points, light settings) to 2.0 min (14 atoms, 400 k-points) on 16 vCPUs (AMD EPYC), summing to 7.1 min.", "r²SCAN relaxation, 3 runs (7 atoms): from 15 s (675 k-points, 4 steps) to 47 s (288 k-points, spin-polarised, 7 steps) on 16 vCPUs (AMD EPYC), summing to 82 s.", "r²SCAN single point with band energies (14 atoms, 400 k-points, bands at 254 k-points, spin-polarised): 2.3 min on 16 vCPUs (AMD EPYC).", "Together these used 3.2 vCPU-hours."]}}